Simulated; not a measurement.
{"formula": "BaLa2MgO5", "space_group": "Immm", "property": "spin–orbit splittings at the band edges", "method": {"name": "r²SCAN with spin–orbit coupling", "program": "dft", "known_error": "In our tests on 11 semiconductors with no atom heavier than tellurium, r²SCAN's split-off energies were typically 5% under the measured ones (in Carrier and Wei, arXiv:cond-mat/0403409), while its gaps are usually too narrow, and its spin splittings have had only one test against measurement (Sakano et al., arXiv:1205.3005)."}, "notes": ["The bands, and so the gap, were made self-consistent with spin–orbit coupling, with no atom moved.", "The crystal has an inversion, which with time reversal keeps every level twofold, so no band's spins are split.", "Coordinates of k are in the reciprocal axes of the conventional cell.", "The remaining notes are on the crystal's structure and ground state.", "The gap in r²SCAN is typically 20 to 30% too narrow, by our tests."], "values": {"r²SCAN_gap_without_the_coupling_eV": 3.04, "r²SCAN_gap_with_the_coupling_eV": 3.04, "valence_top_at": "near k = (0, 0.29, 0)", "conduction_bottom_at": "zone-boundary point k = (0, 0, 1)", "valence_spin_splitting_meV": 0, "valence_spin_splitting_coefficient_α_eV_Å": 0, "conduction_spin_splitting_meV": 0, "conduction_spin_splitting_coefficient_α_eV_Å": 0}, "structure": {"cell": {"a": 3.89, "b": 6.054, "c": 11.904}, "sites": [["Ba", "2a", 0, 0, 0], ["La", "4j", 0.5, 0, 0.2959], ["Mg", "2c", 0.5, 0.5, 0], ["O", "2d", 0.5, 0, 0.5], ["O", "8l", 0, 0.241, 0.3584]], "relaxed_in": "r²SCAN", "starting_structure": "a calculated one, made by putting other elements into a structure from the Materials Project or the Crystallography Open Database and relaxing it with the learned potential PET-OMat"}, "ground_state": {"method": "r²SCAN", "program": "dft", "energy_above_hull_meV_per_atom": 20, "magnetic_order": "none"}, "notes_on_the_results": {"notes": ["Without the coupling, neither edge is a threefold level that lies clear of the other bands, so no split-off energy is given."]}, "run_times": {"this_property": ["r²SCAN+SOC single point with band energies (9 atoms, 64 k-points, with a search for the band edges over many further k-points): 15 s on 16 vCPUs (AMD EPYC)."]}}